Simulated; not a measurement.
{"material": "AuAl₂ on SiGe(110)", "family": "metallic compounds on silicon and germanium", "design": {"semiconductor": "SiGe", "face": "(110)", "contact": "AuAl2"}, "name": "AuAl₂ on SiGe(110)", "semiconductor": "SiGe", "semiconductor_face": "(110)", "contact": "AuAl2", "contact_structure": "fluorite type", "contact_space_group": "Fm-3m", "spin": "none, so any magnetic order is left out", "terminating_element": null, "segregated_element": null, "method": "Periodic cells of alternating semiconductor and contact, each with two interfaces and its own orientation of the contact, which takes the strain. The learned potential PET-MAD chose each cell's endings and arrangement. Our DFT code then relaxed all but the semiconductor's middle in r²SCAN (PAW, 480 eV). A barrier joins r²SCAN's Fermi level to the bulk's HSE06 band edges through the electrostatic potential in that middle, with spin–orbit coupling in the valence edge. It and the interface energy are means of the cell's two interfaces. The interface energy is against the bulk semiconductor and the strained contact, whose strain energy is the learned potential's, at the chemical potentials given, which are in the middle of any range that is left free, and against the pure element for any added atoms. That with no reservoir has each cell at the potentials that favour it least, of those that the two crystals allow. A relaxation has settled once its forces are under 0.12 eV/Å and the next step promises under 0.03 eV, or once they are under 0.35 eV/Å and two steps have gained under 0.03 eV.", "check_against_measurements": {"summary": "This method failed its comparison with measurements on such contacts. Against published barriers of 12 compound contacts on Si and Ge, half of them sputtered nitrides and most with one reading, it was 0.30 eV off (root mean square). The difference between two contacts was 0.36 eV off, which is worse than the 0.26 eV of predicting none, and had the right sign in only 7 of 18 pairs that differ by 0.2 eV or more. Three of the nitrides, including the worst miss, had an amorphous layer at the interface, which the calculation lacks, but it fails without them too. SiGe and interface energies are unchecked. So these values are this method's, and aren't known to be a real contact's.", "properties": {}}, "notes": ["every interface is clean and at 0 K; the search lets the outer 3 to 4 Å of each crystal mix, which for a reactive metal can take up most or all of the contact, as that may be only 11 Å thick", "the search is short and can miss the lowest arrangement, and the barriers have no image lowering or band bending", "the k-mesh is shifted to leave out the zone's centre, so states at a band's very edge aren't sampled; a negative barrier means that the Fermi level lies in the band, and its size is rough", "VASP supplied the band edges' small steps from the k-mesh to the true extrema, and the spin–orbit shift", "SiGe is an ordered crystal, which stands for the alloy with equal parts"], "electron_barrier_eV": 0.79, "hole_barrier_eV": 0.25, "hse06_band_gap_eV": 1.03, "interface_energy_J_per_m2": 1.07, "interface_energy_with_no_reservoir_J_per_m2": 1.16, "values_are": "means over the cells", "cells_without_a_result": 0, "barrier_standard_error_eV": 0.08, "barrier_standard_error_is": "from the 0.14 eV by which such a contact's cells usually scatter", "chemical_potentials_against_the_elements_eV": {"Si": 0.01, "Ge": 0.01, "Au": -0.73, "Al": -0.36}, "cells": [{"contact_face": "(110)", "contact_strains_percent": [6.5, 6.5], "area_angstrom2": 87.0, "formula": "Al42Au21Ge52Si52", "electron_barrier_eV": 0.74, "hole_barrier_eV": 0.29, "interface_energy_J_per_m2": 0.88, "k_mesh": [4, 2, 1], "largest_force_eV_per_angstrom": 0.03, "relaxation_settled": true, "thickest_mixed_layer_angstrom": 0.0, "contact_atoms": 63, "contact_atoms_over_3.6_angstrom_from_the_semiconductors": 45, "structure_from_the_learned_potential": {"lattice_angstrom": [[7.841, 0.0, 0.0], [0.0, 11.089, 0.0], [3.899, -5.563, 39.702]], "species": ["Al", "Al", "Al", "Au", "Al", "Al", "Au", "Au", "Al", "Al", "Al", "Au", "Au", "Al", "Al", "Al", "Al", "Au", "Si", "Si", "Ge", "Ge", "Si", "Si", "Ge", "Ge", "Ge", "Ge", "Si", "Si", "Ge", "Si", "Ge", "Si", "Si", "Si", "Si", "Ge", "Ge", "Si", "Ge", "Ge", "Si", "Si", "Si", "Si", "Ge", "Ge", "Ge", "Ge", "Si", "Si", "Si", "Si", "Ge", "Ge", "Ge", "Ge", "Si", "Si", "Si", "Si", "Ge", "Ge", "Ge", "Ge", "Si", "Si", "Si", "Si", "Ge", "Ge", "Ge", "Ge", "Si", "Si", "Si", "Si", "Ge", "Ge", "Ge", "Ge", "Si", "Si", "Si", "Si", "Ge", "Ge", "Ge", "Ge", "Si", "Si", "Si", "Si", "Ge", "Ge", "Ge", "Ge", "Ge", "Ge", "Si", "Ge", "Si", "Ge", "Si", "Si", "Si", "Ge", "Si", "Ge", "Si", "Si", "Ge", "Ge", "Ge", "Ge", "Si", "Si", "Ge", "Ge", "Si", "Si", "Au", "Al", "Al", "Al", "Al", "Au", "Au", "Al", "Al", "Al", "Au", "Au", "Al", "Al", "Au", "Al", "Al", "Al", "Al", "Al", "Al", "Al", "Al", "Al", "Au", "Au", "Au", "Al", "Al", "Al", "Al", "Al", "Al", "Au", "Au", "Au", "Al", "Al", "Al", "Al", "Al", "Al", "Au", "Au", "Au"], "cartesian_positions_angstrom": [[2.12, 1.526, -16.015], [7.641, 11.056, -16.003], [2.414, 7.257, -15.897], [2.305, 9.959, -15.863], [4.812, 8.984, -15.885], [7.391, 5.338, -15.869], [7.466, 2.631, -15.846], [4.895, 6.278, -15.817], [4.942, 3.569, -15.854], [0.771, 8.925, -14.142], [1.152, 3.719, -14.136], [6.307, 10.087, -14.072], [3.41, 2.456, -14.044], [3.763, 10.967, -13.962], [6.0, 1.598, -13.958], [6.325, 7.273, -13.945], [3.482, 5.302, -13.921], [1.016, 6.333, -13.792], [1.812, 8.11, -11.887], [6.021, 2.859, -11.834], [3.777, 9.589, -11.848], [0.155, 4.288, -11.791], [2.163, 2.857, -11.779], [5.765, 8.192, -11.746], [7.702, 9.62, -11.706], [4.086, 4.314, -11.704], [5.873, 1.408, -9.892], [1.994, 1.368, -9.892], [3.922, 11.032, -9.899], [7.84, 11.127, -9.869], [1.955, 6.93, -9.785], [0.019, 5.557, -9.773], [5.883, 6.917, -9.727], [3.929, 5.575, -9.704], [1.96, 2.734, -7.882], [5.862, 2.737, -7.873], [1.971, 8.355, -7.857], [0.016, 9.748, -7.872], [3.944, 9.729, -7.868], [5.907, 8.345, -7.821], [7.837, 4.116, -7.851], [3.909, 4.134, -7.81], [0.004, 0.006, -5.884], [0.003, 5.532, -5.896], [3.923, -0.0, -5.887], [3.918, 5.548, -5.874], [5.891, 6.932, -5.878], [5.883, 1.385, -5.886], [1.959, 6.941, -5.898], [1.964, 1.385, -5.889], [1.96, 2.772, -3.921], [1.96, 8.317, -3.921], [5.881, 2.772, -3.921], [5.881, 8.317, -3.921], [0.0, 9.703, -3.921], [0.0, 4.158, -3.921], [3.921, 9.703, -3.921], [3.921, 4.158, -3.921], [3.921, 5.545, -1.96], [3.921, 0.0, -1.96], [0.0, 5.545, -1.96], [0.0, 0.0, -1.96], [1.96, 1.386, -1.96], [1.96, 6.931, -1.96], [5.881, 1.386, -1.96], [5.881, 6.931, -1.96], [5.881, 8.317, 0.0], [5.881, 2.772, 0.0], [1.96, 8.317, 0.0], [1.96, 2.772, 0.0], [3.921, 4.158, 0.0], [3.921, 9.703, 0.0], [0.0, 4.158, 0.0], [0.0, 9.703, 0.0], [0.0, 0.0, 1.96], [0.0, 5.545, 1.96], [3.921, 0.0, 1.96], [3.921, 5.545, 1.96], [5.881, 6.931, 1.96], [5.881, 1.386, 1.96], [1.96, 6.931, 1.96], [1.96, 1.386, 1.96], [1.96, 2.772, 3.921], [1.96, 8.317, 3.921], [5.881, 2.772, 3.921], [5.881, 8.317, 3.921], [0.0, 9.703, 3.921], [0.0, 4.158, 3.921], [3.921, 9.703, 3.921], [3.921, 4.158, 3.921], [3.918, 5.549, 5.884], [3.919, -0.014, 5.897], [-0.004, 5.542, 5.888], [-0.007, 0.002, 5.875], [1.965, 1.386, 5.878], [1.956, 6.927, 5.885], [5.874, 1.394, 5.898], [5.879, 6.927, 5.888], [7.819, 9.673, 7.808], [3.906, 9.655, 7.85], [1.978, 2.798, 7.822], [0.014, 4.18, 7.87], [5.881, 2.807, 7.858], [3.927, 4.201, 7.873], [1.932, 8.276, 7.873], [5.87, 8.273, 7.883], [-0.007, 11.114, 9.702], [1.948, 1.365, 9.725], [3.924, 11.092, 9.773], [5.859, 1.376, 9.782], [3.905, 5.576, 9.873], [7.828, 5.481, 9.902], [5.901, 6.905, 9.891], [1.938, 6.947, 9.893], [0.15, 9.851, 11.701], [3.762, 4.061, 11.705], [1.823, 2.635, 11.746], [6.069, 8.394, 11.775], [4.059, 9.822, 11.792], [7.677, 4.031, 11.844], [2.082, 8.396, 11.835], [5.714, 2.552, 11.884], [4.92, 0.772, 13.789], [7.384, 10.831, 13.92], [2.389, 1.712, 13.942], [2.062, 7.125, 13.953], [7.667, 5.404, 13.959], [7.31, 7.983, 14.037], [2.373, 4.527, 14.07], [5.054, 9.246, 14.134], [4.676, 3.363, 14.142], [0.999, 9.093, 15.85], [0.957, 0.716, 15.817], [3.528, 8.158, 15.846], [3.452, 10.866, 15.868], [0.877, 3.424, 15.882], [6.208, 4.397, 15.863], [6.315, 1.694, 15.895], [3.7, 5.496, 16.002], [6.028, 7.052, 16.009], [4.775, 3.409, 17.882], [7.398, 10.818, 17.854], [2.134, 7.151, 17.877], [2.347, 1.715, 17.856], [4.956, 9.134, 17.876], [7.604, 5.402, 17.889], [4.873, 0.726, 17.846], [7.475, 8.124, 17.884], [2.26, 4.421, 17.885], [0.837, 3.401, 19.85], [3.469, 10.837, 19.85], [6.048, 7.11, 19.85], [6.275, 1.704, 19.851], [1.058, 9.139, 19.851], [3.685, 5.436, 19.851], [0.951, 0.726, 19.852], [3.549, 8.134, 19.851], [6.183, 4.411, 19.852], [4.773, 3.408, 21.818], [7.397, 10.817, 21.845], [2.134, 7.149, 21.822], [2.346, 1.715, 21.845], [4.954, 9.134, 21.824], [7.603, 5.401, 21.812], [4.871, 0.726, 21.858], [7.473, 8.123, 21.819], [2.259, 4.42, 21.819]]}, "structure_relaxed_in_r2scan": {"lattice_angstrom": [[7.841, 0.0, 0.0], [0.0, 11.089, 0.0], [3.91, -5.569, 39.719]], "species": ["Al", "Al", "Al", "Au", "Al", "Al", "Au", "Au", "Al", "Al", "Al", "Au", "Au", "Al", "Al", "Al", "Al", "Au", "Si", "Si", "Ge", "Ge", "Si", "Si", "Ge", "Ge", "Ge", "Ge", "Si", "Si", "Ge", "Si", "Ge", "Si", "Si", "Si", "Si", "Ge", "Ge", "Si", "Ge", "Ge", "Si", "Si", "Si", "Si", "Ge", "Ge", "Ge", "Ge", "Si", "Si", "Si", "Si", "Ge", "Ge", "Ge", "Ge", "Si", "Si", "Si", "Si", "Ge", "Ge", "Ge", "Ge", "Si", "Si", "Si", "Si", "Ge", "Ge", "Ge", "Ge", "Si", "Si", "Si", "Si", "Ge", "Ge", "Ge", "Ge", "Si", "Si", "Si", "Si", "Ge", "Ge", "Ge", "Ge", "Si", "Si", "Si", "Si", "Ge", "Ge", "Ge", "Ge", "Ge", "Ge", "Si", "Ge", "Si", "Ge", "Si", "Si", "Si", "Ge", "Si", "Ge", "Si", "Si", "Ge", "Ge", "Ge", "Ge", "Si", "Si", "Ge", "Ge", "Si", "Si", "Au", "Al", "Al", "Al", "Al", "Au", "Au", "Al", "Al", "Al", "Au", "Au", "Al", "Al", "Au", "Al", "Al", "Al", "Al", "Al", "Al", "Al", "Al", "Al", "Au", "Au", "Au", "Al", "Al", "Al", "Al", "Al", "Al", "Au", "Au", "Au", "Al", "Al", "Al", "Al", "Al", "Al", "Au", "Au", "Au"], "cartesian_positions_angstrom": [[2.135, 1.55, -16.009], [7.602, 11.064, -16.0], [2.407, 7.249, -15.875], [2.289, 9.988, -15.873], [4.827, 8.987, -15.882], [7.389, 5.363, -15.846], [7.464, 2.622, -15.863], [4.888, 6.285, -15.825], [4.918, 3.577, -15.853], [0.783, 8.915, -14.133], [1.118, 3.745, -14.121], [6.308, 10.08, -14.041], [3.388, 2.468, -14.004], [3.768, 10.972, -13.94], [5.971, 1.593, -13.94], [6.324, 7.256, -13.922], [3.477, 5.323, -13.905], [1.02, 6.342, -13.806], [1.795, 8.109, -11.856], [6.026, 2.866, -11.828], [3.77, 9.586, -11.844], [0.166, 4.284, -11.775], [2.172, 2.847, -11.75], [5.754, 8.174, -11.729], [7.686, 9.624, -11.697], [4.092, 4.327, -11.708], [5.869, 1.41, -9.891], [1.995, 1.357, -9.873], [3.926, 11.03, -9.892], [7.836, 11.135, -9.857], [1.95, 6.927, -9.765], [0.026, 5.549, -9.759], [5.888, 6.906, -9.719], [3.927, 5.572, -9.701], [1.962, 2.735, -7.875], [5.862, 2.739, -7.872], [1.971, 8.361, -7.849], [0.011, 9.745, -7.871], [3.946, 9.725, -7.867], [5.908, 8.339, -7.818], [7.836, 4.11, -7.846], [3.906, 4.133, -7.808], [0.002, 0.007, -5.884], [0.005, 5.532, -5.895], [3.926, -0.002, -5.887], [3.919, 5.547, -5.874], [5.89, 6.93, -5.877], [5.88, 1.386, -5.885], [1.959, 6.939, -5.897], [1.964, 1.38, -5.888], [1.96, 2.772, -3.921], [1.96, 8.317, -3.921], [5.881, 2.772, -3.921], [5.881, 8.317, -3.921], [0.0, 9.703, -3.921], [0.0, 4.158, -3.921], [3.921, 9.703, -3.921], [3.921, 4.158, -3.921], [3.921, 5.545, -1.96], [3.921, 0.0, -1.96], [0.0, 5.545, -1.96], [0.0, 0.0, -1.96], [1.96, 1.386, -1.96], [1.96, 6.931, -1.96], [5.881, 1.386, -1.96], [5.881, 6.931, -1.96], [5.881, 8.317, 0.0], [5.881, 2.772, 0.0], [1.96, 8.317, 0.0], [1.96, 2.772, 0.0], [3.921, 4.158, 0.0], [3.921, 9.703, 0.0], [0.0, 4.158, 0.0], [0.0, 9.703, 0.0], [0.0, 0.0, 1.96], [0.0, 5.545, 1.96], [3.921, 0.0, 1.96], [3.921, 5.545, 1.96], [5.881, 6.931, 1.96], [5.881, 1.386, 1.96], [1.96, 6.931, 1.96], [1.96, 1.386, 1.96], [1.96, 2.772, 3.921], [1.96, 8.317, 3.921], [5.881, 2.772, 3.921], [5.881, 8.317, 3.921], [0.0, 9.703, 3.921], [0.0, 4.158, 3.921], [3.921, 9.703, 3.921], [3.921, 4.158, 3.921], [3.918, 5.549, 5.885], [3.921, -0.014, 5.896], [0.001, 5.54, 5.887], [-0.006, 0.001, 5.874], [1.965, 1.384, 5.877], [1.955, 6.929, 5.884], [5.875, 1.393, 5.897], [5.881, 6.923, 5.887], [7.82, 9.673, 7.808], [3.909, 9.65, 7.846], [1.98, 2.791, 7.819], [0.018, 4.177, 7.867], [5.885, 2.812, 7.85], [3.924, 4.197, 7.871], [1.935, 8.279, 7.872], [5.876, 8.275, 7.875], [-0.002, 11.111, 9.702], [1.958, 1.356, 9.719], [3.937, 11.087, 9.759], [5.86, 1.375, 9.764], [3.906, 5.584, 9.859], [7.837, 5.48, 9.893], [5.906, 6.896, 9.873], [1.939, 6.949, 9.891], [0.159, 9.864, 11.707], [3.754, 4.07, 11.698], [1.82, 2.622, 11.73], [6.081, 8.384, 11.751], [4.075, 9.822, 11.778], [7.677, 4.033, 11.843], [2.092, 8.402, 11.83], [5.703, 2.555, 11.857], [4.924, 0.778, 13.805], [7.384, 10.85, 13.906], [2.389, 1.692, 13.919], [2.039, 7.121, 13.938], [7.677, 5.412, 13.941], [7.299, 7.997, 14.005], [2.374, 4.518, 14.04], [5.029, 9.271, 14.121], [4.691, 3.351, 14.133], [0.987, 9.103, 15.852], [0.956, 0.721, 15.824], [3.533, 8.146, 15.86], [3.455, 10.887, 15.845], [0.894, 3.423, 15.879], [6.198, 4.422, 15.872], [6.316, 1.685, 15.872], [3.67, 5.498, 15.998], [6.044, 7.072, 16.005], [4.767, 3.415, 17.862], [7.406, 10.833, 17.842], [2.132, 7.148, 17.872], [2.343, 1.708, 17.842], [4.962, 9.139, 17.86], [7.605, 5.41, 17.878], [4.876, 0.732, 17.853], [7.472, 8.123, 17.912], [2.261, 4.427, 17.915], [0.824, 3.395, 19.857], [3.462, 10.84, 19.857], [6.042, 7.104, 19.857], [6.285, 1.708, 19.858], [1.069, 9.15, 19.858], [3.693, 5.448, 19.858], [0.954, 0.727, 19.858], [3.558, 8.15, 19.858], [6.177, 4.402, 19.858], [4.767, 3.414, 21.854], [7.406, 10.83, 21.873], [2.133, 7.147, 21.842], [2.343, 1.705, 21.874], [4.961, 9.137, 21.856], [7.605, 5.409, 21.838], [4.876, 0.731, 21.863], [7.472, 8.121, 21.802], [2.26, 4.426, 21.8]]}}, {"contact_face": "(100)", "contact_strains_percent": [3.1, -2.8], "area_angstrom2": 108.7, "formula": "Al56Au24Ge65Si65", "electron_barrier_eV": 0.77, "hole_barrier_eV": 0.26, "interface_energy_J_per_m2": 1.32, "k_mesh": [4, 2, 1], "largest_force_eV_per_angstrom": 0.065, "relaxation_settled": true, "thickest_mixed_layer_angstrom": 0.0, "contact_atoms": 80, "contact_atoms_over_3.6_angstrom_from_the_semiconductors": 56, "structure_from_the_learned_potential": {"lattice_angstrom": [[-7.841, 5.545, 0.0], [-3.921, -11.089, 0.0], [-1.021, -4.633, 39.329]], "species": ["Al", "Al", "Al", "Al", "Al", "Al", "Al", "Al", "Al", "Al", "Al", "Al", "Au", "Au", "Au", "Au", "Au", "Au", "Al", "Al", "Al", "Al", "Al", "Al", "Al", "Al", "Al", "Al", "Si", "Ge", "Ge", "Si", "Si", "Si", "Si", "Ge", "Ge", "Ge", "Ge", "Si", "Si", "Ge", "Ge", "Si", "Ge", "Si", "Ge", "Si", "Si", "Si", "Si", "Ge", "Si", "Ge", "Si", "Ge", "Ge", "Ge", "Si", "Si", "Si", "Si", "Si", "Ge", "Ge", "Ge", "Ge", "Ge", "Si", "Si", "Si", "Si", "Si", "Ge", "Ge", "Ge", "Ge", "Ge", "Si", "Si", "Si", "Si", "Si", "Ge", "Ge", "Ge", "Ge", "Ge", "Si", "Si", "Si", "Si", "Si", "Ge", "Ge", "Ge", "Ge", "Ge", "Si", "Si", "Si", "Si", "Si", "Ge", "Ge", "Ge", "Ge", "Ge", "Si", "Si", "Si", "Si", "Si", "Ge", "Ge", "Ge", "Ge", "Ge", "Si", "Si", "Si", "Si", "Si", "Ge", "Ge", "Ge", "Ge", "Ge", "Ge", "Ge", "Ge", "Si", "Ge", "Si", "Si", "Ge", "Si", "Si", "Si", "Si", "Ge", "Ge", "Ge", "Si", "Si", "Ge", "Si", "Ge", "Ge", "Ge", "Ge", "Si", "Si", "Si", "Si", "Ge", "Ge", "Si", "Al", "Al", "Al", "Al", "Al", "Al", "Al", "Al", "Al", "Al", "Au", "Au", "Au", "Au", "Au", "Au", "Al", "Al", "Al", "Al", "Al", "Al", "Al", "Al", "Al", "Al", "Al", "Al", "Au", "Au", "Au", "Au", "Au", "Au", "Al", "Al", "Al", "Al", "Al", "Al", "Al", "Al", "Al", "Al", "Al", "Al", "Au", "Au", "Au", "Au", "Au", "Au"], "cartesian_positions_angstrom": [[-10.752, -5.704, -16.823], [-6.833, -3.843, -16.822], [-4.882, -7.542, -16.798], [-4.77, 1.608, -16.653], [-7.778, -6.637, -16.768], [-9.785, -2.906, -16.743], [-5.754, -1.078, -16.607], [-1.975, 0.724, -16.582], [-8.925, -0.058, -16.574], [-3.852, -4.722, -16.51], [-2.904, -2.026, -16.428], [-7.97, 2.579, -16.336], [-5.806, 3.531, -15.394], [-7.839, -1.992, -15.308], [-3.869, -9.404, -15.254], [-5.899, -5.688, -15.24], [-3.821, -0.12, -14.818], [-2.097, -3.824, -14.655], [-4.918, -7.557, -13.96], [-10.938, -5.896, -13.95], [-8.187, -6.044, -13.936], [-9.476, -3.581, -13.937], [-5.8, 1.551, -13.876], [-6.78, -3.788, -13.862], [-5.942, -1.095, -13.787], [-8.2, 0.156, -13.738], [-1.813, 0.864, -13.601], [-4.142, -4.818, -13.476], [-1.966, -2.909, -12.248], [-3.814, -1.294, -12.062], [-7.892, 4.13, -11.856], [-5.904, -8.405, -11.764], [-5.898, 2.702, -11.718], [-5.751, -2.865, -11.82], [-9.733, -2.671, -11.716], [-7.865, -7.012, -11.696], [-3.873, -6.842, -11.721], [-7.783, -1.288, -11.637], [-1.962, -4.099, -10.006], [-3.918, -0.018, -9.934], [-7.833, 5.498, -9.862], [-9.801, -4.167, -9.832], [-1.934, 1.343, -9.775], [-7.836, -5.549, -9.811], [-5.866, 1.382, -9.75], [-3.912, -5.501, -9.759], [-5.882, -4.151, -9.764], [-7.837, 0.061, -9.716], [-1.956, -2.777, -7.955], [-9.806, -2.798, -7.845], [-5.878, -8.315, -7.841], [-3.902, -1.375, -7.921], [-5.849, 2.774, -7.812], [-7.825, 4.144, -7.874], [-5.884, -2.735, -7.837], [-7.824, -6.91, -7.83], [-3.907, -6.936, -7.828], [-7.867, -1.376, -7.806], [-3.912, -0.014, -5.912], [-7.832, -5.533, -5.87], [-0.001, -0.016, -5.897], [-3.912, -5.536, -5.88], [-7.854, 0.015, -5.863], [-5.87, -4.147, -5.885], [-5.871, 1.375, -5.868], [-1.962, -4.13, -5.929], [-1.954, 1.38, -5.882], [-9.804, -4.168, -5.876], [-5.881, -8.317, -3.921], [-5.881, -2.772, -3.921], [-9.802, -2.772, -3.921], [-1.96, -2.772, -3.921], [-5.881, 2.772, -3.921], [-3.921, -1.386, -3.921], [-7.841, -6.931, -3.921], [-7.841, 4.158, -3.921], [-3.921, -6.931, -3.921], [-7.841, -1.386, -3.921], [-3.921, -5.545, -1.96], [-3.921, 0.0, -1.96], [-7.841, 0.0, -1.96], [-11.762, -5.545, -1.96], [-7.841, -5.545, -1.96], [-1.96, 1.386, -1.96], [-5.881, -4.158, -1.96], [-9.802, -4.158, -1.96], [-1.96, -4.158, -1.96], [-5.881, 1.386, -1.96], [-1.96, -2.772, 0.0], [-5.881, -8.317, 0.0], [-5.881, 2.772, 0.0], [-9.802, -2.772, 0.0], [-5.881, -2.772, 0.0], [-3.921, -6.931, 0.0], [-3.921, -1.386, 0.0], [-7.841, -1.386, 0.0], [-7.841, 4.158, 0.0], [-7.841, -6.931, 0.0], [-11.762, -5.545, 1.96], [-3.921, -5.545, 1.96], [-7.841, -5.545, 1.96], [-7.841, 0.0, 1.96], [-3.921, 0.0, 1.96], [-1.96, -4.158, 1.96], [-1.96, 1.386, 1.96], [-5.881, 1.386, 1.96], [-9.802, -4.158, 1.96], [-5.881, -4.158, 1.96], [-9.802, -2.772, 3.921], [-1.96, -2.772, 3.921], [-5.881, -2.772, 3.921], [-5.881, 2.772, 3.921], [-5.881, -8.317, 3.921], [-7.841, 4.158, 3.921], [-3.921, -6.931, 3.921], [-7.841, -6.931, 3.921], [-7.841, -1.386, 3.921], [-3.921, -1.386, 3.921], [-7.838, 0.006, 5.881], [0.002, -0.016, 5.915], [-3.94, 0.014, 5.865], [-7.848, -5.563, 5.899], [-3.917, -5.536, 5.873], [-9.802, -4.167, 5.881], [-1.956, -4.15, 5.885], [-5.89, -4.171, 5.875], [-5.89, 1.413, 5.93], [-1.956, 1.374, 5.87], [-3.96, -1.381, 7.807], [-7.84, -1.397, 7.83], [-3.912, -6.915, 7.833], [-1.977, -2.738, 7.837], [-7.837, -6.952, 7.874], [-5.859, -8.319, 7.816], [-9.809, -2.777, 7.842], [-7.836, 4.164, 7.924], [-5.898, -2.804, 7.845], [-5.889, 2.763, 7.957], [-3.933, 0.055, 9.718], [-7.854, 0.04, 9.758], [-1.983, -4.157, 9.764], [-1.958, 1.37, 9.749], [-9.789, -4.21, 9.775], [-3.935, -5.555, 9.816], [-7.848, -5.602, 9.864], [-5.901, -4.173, 9.832], [-7.851, 5.515, 9.941], [-5.902, 1.435, 10.006], [-3.887, -1.299, 11.635], [-3.964, -7.021, 11.698], [-7.819, -1.304, 11.719], [-5.838, -2.678, 11.715], [-5.914, -8.399, 11.714], [-9.844, -2.866, 11.76], [-1.851, -2.881, 11.825], [-7.907, -6.976, 11.854], [-7.753, 4.236, 12.07], [-5.901, 2.62, 12.25], [-8.098, 0.725, 13.476], [-9.691, -4.672, 13.599], [-4.304, 0.154, 13.731], [-2.062, -1.112, 13.778], [-2.899, -3.805, 13.858], [-5.822, -9.551, 13.872], [-4.305, -6.06, 13.942], [-5.593, -3.597, 13.93], [-7.055, -5.911, 13.949], [-8.857, -2.006, 13.961], [-6.045, 1.71, 14.664], [-7.769, 5.395, 14.79], [-9.855, -0.148, 15.252], [-7.823, -3.871, 15.249], [-3.96, -2.005, 15.303], [-5.852, -7.568, 15.403], [-4.091, 2.579, 16.368], [-6.851, 3.511, 16.431], [-7.796, 0.807, 16.507], [-9.847, -4.85, 16.564], [-5.035, -0.069, 16.568], [-1.866, -1.094, 16.591], [-5.898, -2.927, 16.738], [-3.902, -6.646, 16.77], [-4.799, -9.507, 16.619], [-8.835, -2.01, 16.791], [-2.973, -3.853, 16.821], [-6.887, -5.717, 16.838], [-4.93, -4.788, 18.286], [-10.768, -3.03, 18.176], [-8.898, -6.693, 18.122], [-2.974, 0.773, 18.021], [-8.759, 2.619, 18.114], [-6.887, -1.023, 18.166], [-2.871, -3.919, 19.652], [-8.837, -2.036, 19.692], [-6.936, -5.714, 19.705], [-4.968, -9.394, 19.588], [-6.904, 3.566, 19.616], [-4.865, -0.18, 19.577], [-9.774, -4.822, 19.734], [-3.882, 2.599, 19.62], [-1.969, -1.07, 19.62], [-7.913, 0.761, 19.694], [-5.974, -2.911, 19.732], [-3.903, -6.693, 19.724], [-5.824, -7.551, 21.201], [-7.88, 5.462, 21.163], [-5.879, 1.686, 21.068], [-3.91, -2.084, 21.114], [-9.872, -0.252, 21.248], [-7.894, -3.843, 21.3]]}, "structure_relaxed_in_r2scan": {"lattice_angstrom": [[-7.841, 5.545, 0.0], [-3.921, -11.089, 0.0], [-1.015, -4.612, 39.271]], "species": ["Al", "Al", "Al", "Al", "Al", "Al", "Al", "Al", "Al", "Al", "Al", "Al", "Au", "Au", "Au", "Au", "Au", "Au", "Al", "Al", "Al", "Al", "Al", "Al", "Al", "Al", "Al", "Al", "Si", "Ge", "Ge", "Si", "Si", "Si", "Si", "Ge", "Ge", "Ge", "Ge", "Si", "Si", "Ge", "Ge", "Si", "Ge", "Si", "Ge", "Si", "Si", "Si", "Si", "Ge", "Si", "Ge", "Si", "Ge", "Ge", "Ge", "Si", "Si", "Si", "Si", "Si", "Ge", "Ge", "Ge", "Ge", "Ge", "Si", "Si", "Si", "Si", "Si", "Ge", "Ge", "Ge", "Ge", "Ge", "Si", "Si", "Si", "Si", "Si", "Ge", "Ge", "Ge", "Ge", "Ge", "Si", "Si", "Si", "Si", "Si", "Ge", "Ge", "Ge", "Ge", "Ge", "Si", "Si", "Si", "Si", "Si", "Ge", "Ge", "Ge", "Ge", "Ge", "Si", "Si", "Si", "Si", "Si", "Ge", "Ge", "Ge", "Ge", "Ge", "Si", "Si", "Si", "Si", "Si", "Ge", "Ge", "Ge", "Ge", "Ge", "Ge", "Ge", "Ge", "Si", "Ge", "Si", "Si", "Ge", "Si", "Si", "Si", "Si", "Ge", "Ge", "Ge", "Si", "Si", "Ge", "Si", "Ge", "Ge", "Ge", "Ge", "Si", "Si", "Si", "Si", "Ge", "Ge", "Si", "Al", "Al", "Al", "Al", "Al", "Al", "Al", "Al", "Al", "Al", "Au", "Au", "Au", "Au", "Au", "Au", "Al", "Al", "Al", "Al", "Al", "Al", "Al", "Al", "Al", "Al", "Al", "Al", "Au", "Au", "Au", "Au", "Au", "Au", "Al", "Al", "Al", "Al", "Al", "Al", "Al", "Al", "Al", "Al", "Al", "Al", "Au", "Au", "Au", "Au", "Au", "Au"], "cartesian_positions_angstrom": [[-10.774, -5.694, -16.813], [-6.828, -3.871, -16.793], [-4.873, -7.559, -16.774], [-4.772, 1.629, -16.627], [-7.757, -6.648, -16.746], [-9.759, -2.907, -16.7], [-5.728, -1.089, -16.606], [-1.951, 0.718, -16.584], [-8.906, -0.088, -16.549], [-3.842, -4.753, -16.529], [-2.893, -2.029, -16.434], [-7.946, 2.586, -16.386], [-5.817, 3.553, -15.392], [-7.79, -2.005, -15.29], [-3.852, -9.401, -15.264], [-5.887, -5.716, -15.25], [-3.825, -0.102, -14.88], [-2.058, -3.866, -14.704], [-4.872, -7.566, -13.946], [-10.963, -5.885, -13.931], [-8.171, -6.054, -13.922], [-9.465, -3.602, -13.914], [-5.772, 1.56, -13.863], [-6.73, -3.819, -13.832], [-5.911, -1.081, -13.75], [-8.186, 0.142, -13.737], [-1.844, 0.926, -13.65], [-4.066, -4.922, -13.556], [-1.968, -2.906, -12.244], [-3.857, -1.354, -12.002], [-7.882, 4.121, -11.843], [-5.923, -8.409, -11.756], [-5.898, 2.704, -11.696], [-5.87, -2.814, -11.749], [-9.756, -2.677, -11.698], [-7.864, -7.003, -11.688], [-3.874, -6.82, -11.712], [-7.839, -1.243, -11.622], [-1.97, -4.094, -10.003], [-3.936, -0.016, -9.913], [-7.842, 5.484, -9.846], [-9.815, -4.175, -9.825], [-1.937, 1.33, -9.767], [-7.846, -5.553, -9.799], [-5.877, 1.386, -9.735], [-3.925, -5.488, -9.743], [-5.899, -4.149, -9.736], [-7.85, 0.076, -9.685], [-1.967, -2.772, -7.943], [-9.812, -2.804, -7.842], [-5.883, -8.311, -7.842], [-3.911, -1.372, -7.902], [-5.855, 2.78, -7.807], [-7.834, 4.141, -7.86], [-5.891, -2.728, -7.821], [-7.831, -6.909, -7.822], [-3.912, -6.938, -7.829], [-7.878, -1.38, -7.798], [-3.914, -0.004, -5.904], [-7.834, -5.533, -5.869], [-0.005, -0.013, -5.892], [-3.916, -5.539, -5.879], [-7.854, 0.012, -5.862], [-5.876, -4.148, -5.88], [-5.876, 1.38, -5.869], [-1.966, -4.138, -5.925], [-1.957, 1.385, -5.883], [-9.809, -4.169, -5.874], [-5.881, -8.317, -3.921], [-5.881, -2.772, -3.921], [-9.802, -2.772, -3.921], [-1.96, -2.772, -3.921], [-5.881, 2.772, -3.921], [-3.921, -1.386, -3.921], [-7.841, -6.931, -3.921], [-7.841, 4.158, -3.921], [-3.921, -6.931, -3.921], [-7.841, -1.386, -3.921], [-3.921, -5.545, -1.96], [-3.921, 0.0, -1.96], [-7.841, 0.0, -1.96], [-11.762, -5.545, -1.96], [-7.841, -5.545, -1.96], [-1.96, 1.386, -1.96], [-5.881, -4.158, -1.96], [-9.802, -4.158, -1.96], [-1.96, -4.158, -1.96], [-5.881, 1.386, -1.96], [-1.96, -2.772, 0.0], [-5.881, -8.317, 0.0], [-5.881, 2.772, 0.0], [-9.802, -2.772, 0.0], [-5.881, -2.772, 0.0], [-3.921, -6.931, 0.0], [-3.921, -1.386, 0.0], [-7.841, -1.386, 0.0], [-7.841, 4.158, 0.0], [-7.841, -6.931, 0.0], [-11.762, -5.545, 1.96], [-3.921, -5.545, 1.96], [-7.841, -5.545, 1.96], [-7.841, 0.0, 1.96], [-3.921, 0.0, 1.96], [-1.96, -4.158, 1.96], [-1.96, 1.386, 1.96], [-5.881, 1.386, 1.96], [-9.802, -4.158, 1.96], [-5.881, -4.158, 1.96], [-9.802, -2.772, 3.921], [-1.96, -2.772, 3.921], [-5.881, -2.772, 3.921], [-5.881, 2.772, 3.921], [-5.881, -8.317, 3.921], [-7.841, 4.158, 3.921], [-3.921, -6.931, 3.921], [-7.841, -6.931, 3.921], [-7.841, -1.386, 3.921], [-3.921, -1.386, 3.921], [-7.844, 0.003, 5.88], [-0.001, -0.007, 5.907], [-3.939, 0.011, 5.862], [-7.853, -5.561, 5.895], [-3.919, -5.538, 5.873], [-9.805, -4.162, 5.883], [-1.962, -4.151, 5.88], [-5.895, -4.173, 5.873], [-5.894, 1.405, 5.925], [-1.962, 1.379, 5.87], [-3.97, -1.385, 7.796], [-7.843, -1.398, 7.83], [-3.922, -6.914, 7.83], [-1.982, -2.732, 7.821], [-7.845, -6.954, 7.864], [-5.866, -8.316, 7.811], [-9.814, -2.772, 7.844], [-7.843, 4.169, 7.907], [-5.903, -2.81, 7.839], [-5.899, 2.769, 7.944], [-3.948, 0.065, 9.687], [-7.864, 0.052, 9.743], [-1.998, -4.155, 9.736], [-1.974, 1.376, 9.739], [-9.791, -4.219, 9.771], [-3.944, -5.56, 9.81], [-7.859, -5.615, 9.854], [-5.914, -4.182, 9.822], [-7.871, 5.524, 9.922], [-5.908, 1.443, 10.001], [-3.944, -1.254, 11.626], [-3.969, -7.015, 11.7], [-7.815, -1.274, 11.716], [-5.864, -2.69, 11.696], [-5.923, -8.4, 11.704], [-9.86, -2.865, 11.759], [-1.978, -2.824, 11.746], [-7.911, -6.984, 11.853], [-7.805, 4.176, 12.011], [-5.918, 2.617, 12.248], [-8.018, 0.633, 13.566], [-9.717, -4.613, 13.65], [-4.288, 0.134, 13.742], [-2.02, -1.1, 13.761], [-2.842, -3.825, 13.833], [-5.801, -9.542, 13.87], [-4.288, -6.061, 13.934], [-5.58, -3.604, 13.914], [-7.066, -5.888, 13.934], [-8.808, -2.018, 13.953], [-6.002, 1.669, 14.73], [-7.772, 5.432, 14.875], [-9.843, -0.176, 15.254], [-7.807, -3.866, 15.27], [-3.906, -2.017, 15.293], [-5.86, -7.546, 15.408], [-4.067, 2.585, 16.427], [-6.845, 3.516, 16.467], [-7.795, 0.781, 16.543], [-9.823, -4.834, 16.586], [-5.01, -0.1, 16.56], [-1.851, -1.098, 16.61], [-5.87, -2.917, 16.705], [-3.872, -6.646, 16.754], [-4.802, -9.479, 16.631], [-8.821, -2.022, 16.778], [-2.95, -3.875, 16.799], [-6.9, -5.693, 16.83], [-4.921, -4.8, 18.245], [-10.766, -3.015, 18.164], [-8.879, -6.678, 18.137], [-2.958, 0.767, 18.012], [-8.767, 2.608, 18.105], [-6.864, -1.052, 18.145], [-2.882, -3.907, 19.633], [-8.824, -2.03, 19.681], [-6.918, -5.711, 19.689], [-4.947, -9.411, 19.592], [-6.907, 3.562, 19.592], [-4.857, -0.176, 19.557], [-9.775, -4.801, 19.717], [-3.87, 2.591, 19.595], [-1.949, -1.072, 19.603], [-7.887, 0.751, 19.642], [-5.958, -2.929, 19.697], [-3.891, -6.689, 19.709], [-5.833, -7.555, 21.165], [-7.854, 5.44, 21.14], [-5.869, 1.694, 21.047], [-3.907, -2.071, 21.092], [-9.859, -0.227, 21.191], [-7.873, -3.848, 21.269]]}}, {"contact_face": "(111)", "contact_strains_percent": [6.5, 4.4], "area_angstrom2": 87.0, "formula": "Al41Au20Ge52Si51", "electron_barrier_eV": 0.85, "hole_barrier_eV": 0.18, "interface_energy_J_per_m2": 1.03, "k_mesh": [4, 2, 1], "largest_force_eV_per_angstrom": 0.06, "relaxation_settled": true, "thickest_mixed_layer_angstrom": 0.0, "contact_atoms": 61, "contact_atoms_over_3.6_angstrom_from_the_semiconductors": 43, "structure_from_the_learned_potential": {"lattice_angstrom": [[-7.841, 0.0, 0.0], [-3.921, -11.089, 0.0], [-3.13, 1.074, 39.138]], "species": ["Al", "Al", "Al", "Al", "Al", "Au", "Au", "Au", "Au", "Au", "Al", "Al", "Al", "Al", "Al", "Si", "Si", "Ge", "Si", "Ge", "Ge", "Si", "Ge", "Si", "Ge", "Ge", "Ge", "Si", "Si", "Ge", "Si", "Si", "Si", "Si", "Ge", "Ge", "Ge", "Si", "Ge", "Si", "Si", "Si", "Si", "Ge", "Ge", "Ge", "Ge", "Si", "Si", "Si", "Si", "Ge", "Ge", "Ge", "Ge", "Si", "Si", "Si", "Si", "Ge", "Ge", "Ge", "Ge", "Si", "Si", "Si", "Si", "Ge", "Ge", "Ge", "Ge", "Si", "Si", "Si", "Si", "Ge", "Ge", "Ge", "Ge", "Si", "Si", "Si", "Si", "Ge", "Ge", "Ge", "Ge", "Si", "Si", "Si", "Si", "Ge", "Ge", "Ge", "Ge", "Ge", "Si", "Ge", "Ge", "Si", "Ge", "Si", "Si", "Si", "Ge", "Si", "Ge", "Si", "Ge", "Ge", "Si", "Ge", "Si", "Ge", "Ge", "Si", "Ge", "Si", "Al", "Al", "Al", "Al", "Al", "Al", "Au", "Au", "Au", "Au", "Au", "Al", "Al", "Al", "Al", "Al", "Al", "Al", "Al", "Al", "Al", "Au", "Au", "Au", "Au", "Au", "Al", "Al", "Al", "Al", "Al", "Al", "Al", "Al", "Al", "Al", "Au", "Au", "Au", "Au", "Au", "Al", "Al", "Al", "Al", "Al"], "cartesian_positions_angstrom": [[-3.679, -3.127, -15.322], [-7.507, -5.231, -15.307], [-3.722, -7.646, -15.314], [-7.496, -9.753, -15.281], [-7.529, -0.933, -15.198], [-2.333, -5.337, -14.788], [-2.355, -0.905, -14.643], [-6.324, -7.454, -14.628], [-6.187, -3.188, -14.345], [-10.157, -9.698, -14.309], [-8.868, -7.448, -14.17], [-4.892, -0.824, -13.96], [-8.917, -3.21, -13.966], [-4.776, -5.429, -13.852], [-4.702, -10.295, -13.308], [-9.977, -8.466, -11.988], [-5.974, -2.615, -11.907], [-7.78, -7.236, -11.85], [-5.713, -8.517, -11.813], [-3.971, -6.821, -11.797], [-3.874, -1.368, -11.728], [-1.875, -2.703, -11.715], [-7.893, -1.131, -11.64], [-7.822, -5.627, -9.982], [-5.911, -4.143, -9.965], [-1.92, -4.198, -9.847], [-9.817, -9.681, -9.854], [-3.929, -5.512, -9.818], [-3.911, 0.051, -9.815], [-5.851, -9.688, -9.714], [-7.834, 0.039, -9.618], [-5.883, -2.818, -7.911], [-1.947, -2.806, -7.863], [-9.79, -8.276, -7.895], [-7.83, -6.888, -7.897], [-3.921, -1.406, -7.885], [-3.923, -6.899, -7.847], [-5.889, -8.28, -7.808], [-7.824, -1.425, -7.761], [-7.841, -5.537, -5.9], [-3.917, -5.541, -5.875], [-3.926, -0.018, -5.904], [0.01, 0.012, -5.856], [-9.789, -9.682, -5.915], [-5.887, -9.707, -5.876], [-5.874, -4.157, -5.901], [-1.96, -4.157, -5.879], [-5.881, -2.772, -3.921], [-1.96, -2.772, -3.921], [-5.881, -8.317, -3.921], [-9.802, -8.317, -3.921], [-7.841, -6.931, -3.921], [-3.921, -6.931, -3.921], [-3.921, -1.386, -3.921], [-7.841, -1.386, -3.921], [-3.921, 0.0, -1.96], [0.0, 0.0, -1.96], [-3.921, -5.545, -1.96], [-7.841, -5.545, -1.96], [-5.881, -4.158, -1.96], [-1.96, -4.158, -1.96], [-5.881, -9.703, -1.96], [-9.802, -9.703, -1.96], [-5.881, -8.317, 0.0], [-9.802, -8.317, 0.0], [-1.96, -2.772, 0.0], [-5.881, -2.772, 0.0], [-3.921, -1.386, 0.0], [-7.841, -1.386, 0.0], [-3.921, -6.931, 0.0], [-7.841, -6.931, 0.0], [-3.921, -5.545, 1.96], [-7.841, -5.545, 1.96], [0.0, 0.0, 1.96], [-3.921, 0.0, 1.96], [-5.881, -9.703, 1.96], [-9.802, -9.703, 1.96], [-1.96, -4.158, 1.96], [-5.881, -4.158, 1.96], [-1.96, -2.772, 3.921], [-5.881, -2.772, 3.921], [-9.802, -8.317, 3.921], [-5.881, -8.317, 3.921], [-3.921, -6.931, 3.921], [-7.841, -6.931, 3.921], [-7.841, -1.386, 3.921], [-3.921, -1.386, 3.921], [-0.007, -0.001, 5.909], [-3.924, -0.003, 5.881], [-7.839, -5.566, 5.906], [-3.928, -5.53, 5.851], [-1.95, -4.157, 5.882], [-5.893, -4.139, 5.906], [-9.802, -9.714, 5.875], [-5.888, -9.703, 5.901], [-3.922, -6.978, 7.745], [-1.955, -2.737, 7.823], [-7.852, -6.965, 7.881], [-3.919, -1.356, 7.861], [-5.896, -2.737, 7.88], [-7.851, -1.345, 7.916], [-9.819, -8.376, 7.862], [-5.873, -8.355, 7.904], [-3.946, -5.51, 9.588], [-2.006, -4.144, 9.735], [-7.86, -5.497, 9.797], [-5.882, -4.148, 9.812], [-3.894, 0.046, 9.831], [-9.838, -9.756, 9.86], [-5.832, -9.68, 9.953], [-7.864, -0.103, 10.023], [-3.863, -6.684, 11.608], [-9.872, -8.237, 11.71], [-7.87, -6.906, 11.722], [-3.866, -1.197, 11.839], [-2.175, -2.951, 11.839], [-7.921, -1.756, 11.876], [-5.773, -8.166, 11.913], [-5.605, -3.013, 12.03], [-3.184, -4.773, 13.286], [-6.923, -10.931, 13.835], [-10.671, -8.744, 13.966], [-6.854, -6.356, 13.957], [-6.785, -1.922, 14.177], [-5.543, -8.713, 14.365], [-5.499, -4.182, 14.411], [-1.5, -1.891, 14.604], [-9.403, -6.441, 14.642], [-9.394, -10.871, 14.785], [-4.094, -2.098, 15.316], [-4.213, -6.475, 15.244], [-8.163, -4.208, 15.284], [-4.222, -10.781, 15.302], [-8.058, -8.661, 15.33], [-9.391, -11.002, 17.333], [-5.514, -8.755, 17.05], [-9.402, -6.563, 17.209], [-5.501, -4.313, 17.05], [-1.584, -2.12, 17.17], [-4.157, -2.134, 17.912], [-4.198, -10.979, 17.877], [-8.078, -8.774, 17.912], [-4.181, -6.553, 17.823], [-8.109, -4.338, 17.87], [-10.728, -8.758, 18.67], [-6.757, -6.532, 18.639], [-2.881, -4.355, 18.662], [-6.789, -2.141, 18.651], [-6.763, -10.978, 18.735], [-4.122, -2.098, 20.502], [-4.188, -10.983, 20.495], [-8.065, -8.801, 20.498], [-4.158, -6.586, 20.435], [-8.098, -4.337, 20.459], [-2.828, -4.345, 21.266], [-6.783, -2.126, 21.236], [-6.748, -10.985, 21.361], [-10.702, -8.776, 21.273], [-6.764, -6.591, 21.241], [-9.39, -10.998, 21.924], [-5.44, -8.755, 22.149], [-9.361, -6.576, 21.944], [-5.463, -4.353, 21.796], [-1.504, -2.117, 22.106]]}, "structure_relaxed_in_r2scan": {"lattice_angstrom": [[-7.841, 0.0, 0.0], [-3.921, -11.089, 0.0], [-3.048, 1.039, 39.114]], "species": ["Al", "Al", "Al", "Al", "Al", "Au", "Au", "Au", "Au", "Au", "Al", "Al", "Al", "Al", "Al", "Si", "Si", "Ge", "Si", "Ge", "Ge", "Si", "Ge", "Si", "Ge", "Ge", "Ge", "Si", "Si", "Ge", "Si", "Si", "Si", "Si", "Ge", "Ge", "Ge", "Si", "Ge", "Si", "Si", "Si", "Si", "Ge", "Ge", "Ge", "Ge", "Si", "Si", "Si", "Si", "Ge", "Ge", "Ge", "Ge", "Si", "Si", "Si", "Si", "Ge", "Ge", "Ge", "Ge", "Si", "Si", "Si", "Si", "Ge", "Ge", "Ge", "Ge", "Si", "Si", "Si", "Si", "Ge", "Ge", "Ge", "Ge", "Si", "Si", "Si", "Si", "Ge", "Ge", "Ge", "Ge", "Si", "Si", "Si", "Si", "Ge", "Ge", "Ge", "Ge", "Ge", "Si", "Ge", "Ge", "Si", "Ge", "Si", "Si", "Si", "Ge", "Si", "Ge", "Si", "Ge", "Ge", "Si", "Ge", "Si", "Ge", "Ge", "Si", "Ge", "Si", "Al", "Al", "Al", "Al", "Al", "Al", "Au", "Au", "Au", "Au", "Au", "Al", "Al", "Al", "Al", "Al", "Al", "Al", "Al", "Al", "Al", "Au", "Au", "Au", "Au", "Au", "Al", "Al", "Al", "Al", "Al", "Al", "Al", "Al", "Al", "Al", "Au", "Au", "Au", "Au", "Au", "Al", "Al", "Al", "Al", "Al"], "cartesian_positions_angstrom": [[-3.654, -3.142, -15.342], [-7.452, -5.242, -15.249], [-3.674, -7.642, -15.321], [-7.493, -9.767, -15.307], [-7.464, -0.927, -15.215], [-2.275, -5.365, -14.777], [-2.283, -0.922, -14.716], [-6.247, -7.505, -14.633], [-6.143, -3.188, -14.348], [-10.143, -9.719, -14.329], [-8.817, -7.494, -14.162], [-4.811, -0.811, -13.948], [-8.9, -3.196, -13.983], [-4.75, -5.448, -13.844], [-4.704, -10.298, -13.316], [-9.996, -8.477, -11.971], [-6.004, -2.628, -11.879], [-7.792, -7.239, -11.818], [-5.714, -8.519, -11.795], [-3.98, -6.82, -11.79], [-3.919, -1.378, -11.71], [-1.917, -2.719, -11.721], [-7.937, -1.141, -11.638], [-7.84, -5.631, -9.94], [-5.937, -4.145, -9.948], [-1.934, -4.195, -9.847], [-9.82, -9.68, -9.831], [-3.942, -5.509, -9.812], [-3.921, 0.036, -9.799], [-5.866, -9.696, -9.702], [-7.843, 0.033, -9.619], [-5.893, -2.813, -7.902], [-1.951, -2.801, -7.868], [-9.803, -8.269, -7.882], [-7.84, -6.897, -7.873], [-3.93, -1.409, -7.872], [-3.934, -6.894, -7.845], [-5.894, -8.279, -7.803], [-7.829, -1.425, -7.758], [-7.846, -5.53, -5.892], [-3.92, -5.542, -5.873], [-3.928, -0.016, -5.898], [0.004, 0.01, -5.856], [-9.797, -9.687, -5.912], [-5.889, -9.708, -5.875], [-5.876, -4.158, -5.897], [-1.966, -4.152, -5.882], [-5.881, -2.772, -3.921], [-1.96, -2.772, -3.921], [-5.881, -8.317, -3.921], [-9.802, -8.317, -3.921], [-7.841, -6.931, -3.921], [-3.921, -6.931, -3.921], [-3.921, -1.386, -3.921], [-7.841, -1.386, -3.921], [-3.921, 0.0, -1.96], [0.0, 0.0, -1.96], [-3.921, -5.545, -1.96], [-7.841, -5.545, -1.96], [-5.881, -4.158, -1.96], [-1.96, -4.158, -1.96], [-5.881, -9.703, -1.96], [-9.802, -9.703, -1.96], [-5.881, -8.317, 0.0], [-9.802, -8.317, 0.0], [-1.96, -2.772, 0.0], [-5.881, -2.772, 0.0], [-3.921, -1.386, 0.0], [-7.841, -1.386, 0.0], [-3.921, -6.931, 0.0], [-7.841, -6.931, 0.0], [-3.921, -5.545, 1.96], [-7.841, -5.545, 1.96], [0.0, 0.0, 1.96], [-3.921, 0.0, 1.96], [-5.881, -9.703, 1.96], [-9.802, -9.703, 1.96], [-1.96, -4.158, 1.96], [-5.881, -4.158, 1.96], [-1.96, -2.772, 3.921], [-5.881, -2.772, 3.921], [-9.802, -8.317, 3.921], [-5.881, -8.317, 3.921], [-3.921, -6.931, 3.921], [-7.841, -6.931, 3.921], [-7.841, -1.386, 3.921], [-3.921, -1.386, 3.921], [-0.0, 0.014, 5.893], [-3.92, 0.001, 5.88], [-7.835, -5.559, 5.9], [-3.92, -5.528, 5.849], [-1.949, -4.156, 5.881], [-5.883, -4.142, 5.907], [-9.796, -9.701, 5.88], [-5.885, -9.696, 5.903], [-3.917, -6.956, 7.75], [-1.947, -2.73, 7.818], [-7.842, -6.955, 7.875], [-3.907, -1.346, 7.861], [-5.883, -2.728, 7.873], [-7.839, -1.35, 7.878], [-9.814, -8.353, 7.867], [-5.861, -8.335, 7.901], [-3.951, -5.488, 9.601], [-1.99, -4.14, 9.728], [-7.852, -5.504, 9.795], [-5.899, -4.115, 9.823], [-3.875, 0.06, 9.822], [-9.824, -9.743, 9.855], [-5.804, -9.67, 9.942], [-7.84, -0.099, 9.963], [-3.831, -6.671, 11.607], [-9.849, -8.239, 11.715], [-7.835, -6.915, 11.714], [-3.825, -1.179, 11.834], [-2.16, -2.944, 11.838], [-7.879, -1.776, 11.802], [-5.745, -8.159, 11.881], [-5.521, -3.016, 12.054], [-3.188, -4.766, 13.311], [-6.973, -10.948, 13.859], [-10.695, -8.741, 13.978], [-6.931, -6.365, 13.965], [-6.829, -1.94, 14.141], [-5.59, -8.712, 14.366], [-5.543, -4.2, 14.448], [-1.578, -1.955, 14.597], [-9.473, -6.452, 14.714], [-9.454, -10.893, 14.8], [-4.155, -2.099, 15.344], [-4.288, -6.488, 15.253], [-8.166, -4.219, 15.304], [-4.275, -10.806, 15.245], [-8.081, -8.683, 15.353], [-9.349, -10.993, 17.322], [-5.508, -8.759, 17.019], [-9.394, -6.583, 17.238], [-5.491, -4.32, 17.068], [-1.578, -2.127, 17.14], [-4.146, -2.143, 17.931], [-4.178, -10.993, 17.831], [-8.054, -8.778, 17.929], [-4.182, -6.551, 17.831], [-8.124, -4.341, 17.895], [-10.728, -8.766, 18.65], [-6.749, -6.545, 18.636], [-2.897, -4.356, 18.682], [-6.789, -2.142, 18.617], [-6.745, -10.974, 18.72], [-4.102, -2.109, 20.509], [-4.178, -10.981, 20.446], [-8.068, -8.81, 20.496], [-4.164, -6.608, 20.435], [-8.113, -4.342, 20.472], [-2.85, -4.361, 21.29], [-6.794, -2.125, 21.186], [-6.726, -10.984, 21.328], [-10.702, -8.787, 21.224], [-6.766, -6.581, 21.216], [-9.397, -10.999, 21.879], [-5.418, -8.76, 22.141], [-9.371, -6.599, 21.946], [-5.497, -4.332, 21.816], [-1.502, -2.115, 22.122]]}}], "notes_on_the_results": {"notes": ["the search could add or remove atoms at the chemical potentials given, as if from a reservoir, and the interface energy includes what that gained; had the two crystals been their only source, with pure elements left over, the same cells would give 1.16 J/m², or less if those elements reacted in turn"]}, "run_times": ["structure search with the learned potential PET-MAD, 3 runs (164 to 210 atoms): 898 to 1,245 s each on 16 vCPUs (AMD EPYC).", "r²SCAN relaxation in our DFT code, 3 runs (164 to 210 atoms): 127 to 206 s each on 16 vCPUs (AMD EPYC).", "r²SCAN single point in our DFT code (167 atoms): 441 s on 16 vCPUs (AMD EPYC).", "r²SCAN single point in our DFT code (210 atoms): 103 s on 60 vCPUs (AMD EPYC).", "r²SCAN single point in our DFT code (164 atoms): 184 s on 16 vCPUs (AMD EPYC)."]}